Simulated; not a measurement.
{"formula": "Tl2PrPmS4", "space_group": "P2/m", "property": "refractive index and optical absorption", "method": {"name": "r²SCAN+rVV10 by independent particles, moved to HSE06's gap, without excitons, local fields, phonons or spin–orbit coupling", "program": "our DFT code", "known_error": "We have no test with 4f electrons held in the core, and in our tests on 54 other crystals with direct gaps over 1.2 eV, it missed the refractive index measured below the gap by 3% on average."}, "notes": ["If p, d or f levels of Tl form a band edge, spin–orbit coupling mixes them, which can brighten a weak or forbidden transition, though not one that parity forbids, and can shrink the spread between polarisations. The 4f electrons of Pr and Pm are held in the core, so every transition from or to them is missing, and the real crystal can absorb light below these onsets.", "The onsets share the error of HSE06's gap. In our tests on six semiconductors with 4f electrons in the core, HSE06's gap was narrower than the measured one, mostly an edge of absorption, by 0.35 eV on average and by up to 0.6.", "Coordinates of k are in the reciprocal axes of the conventional cell.", "The remaining notes are on the crystal's structure and ground state.", "Pr and Pm are calculated as trivalent, with their 4f electrons held in the core, so those moments and levels are left out. Their PAW files are pslibrary's, regenerated with an added f projector that was set by agreement with VASP.", "The gap in r²SCAN+rVV10 is typically 20 to 30% too narrow, by our tests.", "The ground state's values with spin–orbit coupling are our DFT code's without it, plus the changes that VASP finds in r²SCAN, since our DFT code can't add it with our PAW files that hold 4f electrons in the core."], "structure": {"cell": {"a": 7.184, "b": 4.147, "c": 7.805, "beta": 107.86}, "sites": [["Tl", "1a", 0, 0, 0], ["Tl", "1e", 0.5, 0.5, 0], ["Pr", "1f", 0, 0.5, 0.5], ["Pm", "1g", 0.5, 0, 0.5], ["S", "2m", 0.2398, 0, 0.7084], ["S", "2n", 0.268, 0.5, 0.2932]], "relaxed_in": "r²SCAN+rVV10", "starting_structure": "a calculated one from the Alexandria database"}, "values": {"refractive_index_at_long_wavelengths": 2.58, "electronic_permittivity": 6.65, "refractive_index_at_589_nm": 2.77, "refractive_index_at_589_nm_by_polarisation": {"along b": 2.76, "along a": 2.76, "perpendicular to the ab plane": 2.79}, "birefringence_at_long_wavelengths": 0.027, "birefringence_at_589_nm": 0.036, "abbe_number": null, "onset_of_direct_absorption_at_1_per_μm_eV": 2.98, "onset_above_band_gap_eV": 0.87, "onset_of_direct_absorption_at_10_per_μm_eV": 3.81, "direct_absorption_at_589_nm_per_μm": 0, "efficiency_of_an_ideal_solar_cell_0.5_μm_thick_by_direct_absorption_percent": 3.4}, "ground_state": {"method": "r²SCAN+rVV10", "program": "our DFT code", "energy_above_hull_meV_per_atom": 1, "magnetic_order_without_4f_moments": "none"}, "notes_on_the_results": {"notes": ["Every transition is moved up by 0.43 eV, which makes the least direct gap 2.24 eV, as in HSE06. The band gap in HSE06 is 2.11 eV, and without phonons nothing is absorbed between the two.", "The transition across r²SCAN+rVV10's least direct gap, at the zone-boundary point k = (0, 0, 0.5), is forbidden or nearly so: its Kane energy 2|p|²/m is under 0.01 eV. The first transition at that point whose mean Kane energy is 1 eV or more lies 1.59 eV higher.", "Direct absorption that is under 1 per μm, but can still matter in a thick piece, begins at the least direct gap of 2.24 eV.", "Some polarisation reaches 1 per μm at 2.93 eV, and at 3.16 eV all of them do, a spread of 0.23 eV. The first polarisation lies perpendicular to the ab plane and the last along b, 90° apart.", "Up to 9 eV, the mean ε₂, smoothed by 0.1 eV, has peaks of 12 at 4.4 eV, 13 at 5.1 eV and 3.4 at 8.2 eV.", "The mean index rises by 0.1658 from 656 to 486 nm, for an Abbe number of 10.7, which doesn't count, since the crystal absorbs at or near those wavelengths.", "Sunlight (AM1.5G) offers 12.2 mA/cm² above the band gap of 2.11 eV, of which a film 500 nm thick on a mirror, with no reflection at its front, absorbs 2.1 by direct transitions. With only the radiative loss of a perfect absorber with that gap, a film's efficiency would be 3.4%."]}, "run_times": {"this_property": ["Our DFT code, HSE06 single point with band energies (8 atoms, 50 k-points, bands at 6 k-points): 5.4 min on 16 vCPUs (Intel Xeon).", "Our DFT code, r²SCAN+rVV10 single point with independent-particle optics (8 atoms, 80 k-points, 86 bands, k·p interpolation between the k-points): 89 s on 4 vCPUs (Intel Xeon).", "Our DFT code, r²SCAN+rVV10 single point with independent-particle optics (8 atoms, 80 k-points, 1 k-point for the optics, 26 empty bands): 27 s on 4 vCPUs (Intel Xeon).", "Together these used 94 vCPU-minutes."]}}